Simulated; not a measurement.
{"formula": "Y6Pt5Cu", "space_group": "Immm", "property": "plasma frequency and Fermi velocity", "method": {"name": "r²SCAN", "program": "The DFT code and BoltzTraP2 26.3.1", "known_error": "In our tests on 28 metals, its plasma frequencies missed the measured ones by 13% in the median and were mostly too high, most of all in the magnets Fe and FeSn, at 1.7 and 2.6 times the measured."}, "notes": ["BoltzTraP2 interpolated the bands from 2428 irreducible k-points. The sums over the Fermi surface are at 300 K, without spin–orbit coupling. The plasma frequency is Drude's, unscreened. All electrons are taken to have one mean free path λ, which isn't calculated. Correlations that make electrons heavier are left out."], "structure": {"cell": {"a": 4.905, "b": 6.966, "c": 14.805}, "sites": [["Y", "4g", 0, 0.2469, 0], ["Y", "8l", 0, 0.2515, 0.3331], ["Pt", "2b", 0, 0.5, 0.5], ["Pt", "4i", 0, 0, 0.1717], ["Pt", "4j", 0.5, 0, 0.3403], ["Cu", "2c", 0.5, 0.5, 0]], "relaxed_in": "r²SCAN", "starting_structure": "a calculated one from the Alexandria database"}, "values": {"plasma_frequency_eV": 5.21, "rms_fermi_velocity_1e5_m_per_s": 6.21, "resistivity_times_mean_free_path_1e-16_ohm_m2": 11.8, "lowest_plasma_frequency_eV": 4.75, "highest_plasma_frequency_eV": 5.5, "resistivity_times_mean_free_path_along_best_axis_1e-16_ohm_m2": 10.7, "resistivity_times_mean_free_path_along_worst_axis_1e-16_ohm_m2": 14.1}, "ground_state": {"method": "r²SCAN", "program": "dft", "energy_above_hull_meV_per_atom": 70, "magnetic_order": "none"}, "notes_on_the_results": {"notes": ["The plasma frequency is 5.50 eV along a, 5.33 along b and 4.75 along c, with a root mean square of 5.21. On their own k-mesh, these sums have 0.57 states per eV and atom at the Fermi level.", "The resistivity times λ is 10.7 × 10⁻¹⁶ Ω m² along a, 11.3 along b and 14.1 along c, with a harmonic mean of 11.8."]}, "run_times": {"this_property": ["r²SCAN single point with band energies, 12 runs (12 atoms, 200 k-points): from 15 s (bands at 65 k-points) to 28 s (bands at 490 k-points) on 16 vCPUs, summing to 4.3 min.", "BoltzTraP2, band interpolation and Boltzmann transport, 5 runs (12 atoms): from 6 s (7 bands, 65 irreducible k-points) to 40 s (8 bands, 2,428 irreducible k-points) on 4 vCPUs (AMD EPYC), summing to 69 s.", "Together these used 73 vCPU-minutes."]}}